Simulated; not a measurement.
{"formula": "Cd4BeS5", "space_group": "I-4", "property": "surface energy and band edges", "of": {"face": "(2 1 0)", "termination": "S, with Cd4BeS3 at 0.24 Å beneath it as cut"}, "method": {"name": "r²SCAN on a slab, with HSE06 for the band edges that are marked so", "program": "dft", "known_error": "In our tests on ten faces, ionisation energies were on average 0.4 eV off in HSE06 and 0.8 in r²SCAN, and up to 1.1 and 1.7 too low (MgO), and seven faces' affinities 0.3 and 0.4 eV off on average, and up to 0.9 and 1.2; the surface energy is untested."}, "notes": ["The cut breaks 7.0 Cd–S (2.53 to 2.55 Å) and 1.8 Be–S (2.14 Å) bonds per nm², for the two new faces together.", "The slab is bare and stoichiometric. A learned potential (PET-OMat) chose its cut and starting positions, from which r²SCAN relaxed it, with its middle held. A reconstruction may have been missed.", "The remaining notes are on the crystal's structure and ground state.", "The gap in r²SCAN is typically 20 to 30% too narrow, by our tests."], "values": {"surface_energy_J_per_m2": 0.48, "ionisation_energy_eV": 6.38, "electron_affinity_eV": 4.34, "ionisation_energy_hse06_eV": 6.74, "electron_affinity_hse06_eV": 4.14, "gap_at_face_eV": 2.04, "tensile_surface_stress_averaged_over_directions_N_per_m": 0.1, "outer_atoms_move_out_from_slab_middle_A": {"S": 0.06}}, "structure": {"cell": {"a": 8.922, "c": 5.691}, "sites": [["Cd", "8g", 0.1045, 0.2902, 0.4999], ["Be", "2a", 0, 0, 0], ["S", "2c", 0, 0.5, 0.25], ["S", "8g", 0.0837, 0.8217, 0.786]], "relaxed_in": "r²SCAN", "starting_structure": "a calculated one, made by putting other elements into a structure from the Materials Project or the Crystallography Open Database and relaxing it with the learned potential PET-OMat", "slab": {"atoms": 90, "thickness_A": 18.0, "surface_cell": {"a": 5.69, "b": 19.95, "gamma": 90.0}}}, "ground_state": {"method": "r²SCAN", "program": "dft", "energy_above_hull_meV_per_atom": 25, "magnetic_order": "none"}, "run_times": {"this_property": ["The learned potential PET-OMat, first guess at the structure, which DFT may not use (10 atoms): 9 s on 4 vCPUs (Intel Xeon).", "The learned potential PET-OMat, screening and relaxations of candidate slabs, 4 runs (at most 128 atoms): from 51 s (1 face) to 8.1 min (15 faces) on 16 vCPUs, summing to 12 min.", "r²SCAN relaxation in a fixed cell, 8 runs (cell with vacuum): from 26 s (30 atoms, 6 k-points, 6 steps) to 69 s (90 atoms, 3 k-points, 5 steps) on 16 vCPUs (AMD EPYC), summing to 6.1 min.", "r²SCAN single point, 16 runs: from 19 s (60 atoms, 2 k-points, cell with vacuum) to 3.1 min (50 atoms, 64 k-points, cell with vacuum) on 16 vCPUs (AMD EPYC), summing to 16 min.", "r²SCAN single point, 6 runs: from 15 s (10 atoms, 72 k-points) to 41 s (30 atoms, 6 k-points, cell with vacuum) on 4 vCPUs (AMD EPYC), summing to 2.7 min.", "r²SCAN single point with band energies, 4 runs (cell with vacuum): from 94 s (50 atoms, 12 k-points, bands at 22 k-points) to 4.4 min (90 atoms, 6 k-points, bands at 17 k-points) on 16 vCPUs (AMD EPYC), summing to 11 min.", "r²SCAN single point with band energies (10 atoms, 45 k-points, bands at 1 k-point): 11 s on 4 vCPUs (AMD EPYC).", "HSE06 single point (10 atoms, 45 k-points): 15 s on 16 vCPUs (AMD EPYC).", "HSE06 single point, 4 runs (cell with vacuum): from 9.2 min (30 atoms, 6 k-points) to 23 min (60 atoms, 3 k-points) on 16 vCPUs (AMD EPYC), summing to 58 min.", "Together these used 28 vCPU-hours.", "These runs were for 6 cuts of its faces together."]}}